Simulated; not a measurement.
{"formula": "Sr2Au3Al5", "space_group": "Ibam", "property": "orbital make-up of the electronic states", "method": {"name": "r²SCAN, with Löwdin's projections of the states", "program": "our DFT code", "known_error": "In our tests on 61 crystals, our DFT code and VASP agreed within 0.05 eV on a centre and 1 point on a share nine times in ten, but another choice of orbitals often changes a share by 10 to 60% of itself, and typically moves a centre by 0.1 eV, or by 0.3 for an early metal's d and 0.7 for a metal's p."}, "notes": ["Our DFT code projects the states on free atoms' orbitals, made orthogonal by Löwdin's method, and our own script averages over energy, so counts and shares are approximate.", "A shell's centre is the mean energy of the middle 80% of its filled states, over all its element's atoms, and its marks are the means around their 10% and 90% points. Its count includes its share of the bonds, so a formally empty shell has one too.", "Energies are from the Fermi level, and states are counted down to −12 eV, or −17 for Al 3p. A shell may have gaps between its marks, so its centre is a mean and needn't be a level. Weight in a distant band can pull a mark far out, and the centre too.", "Densities of states are of both spins, and are converged to about 5%, except beside narrow peaks and in dips. Those at the Fermi level are averaged over about 0.1 eV, so beside a steep edge they take in its tail.", "The rest of the states lies in shells that aren't named, such as most elements' outer s, or in no orbital, as between the atoms. Most metals' empty p shells aren't projected on, so their neighbours' counts and shares take in part of that weight.", "The empty d shell of Sr is projected on for the shares, and not for the counts.", "The d shell of Sr is wide enough to take in part of the neighbours' states, so its weight at the Fermi level can be too high.", "These states are calculated without spin–orbit coupling, which would split Au 5d."], "values": {"filled_shells": {"Au 5d": {"electrons_per_atom": 9.6, "centre_eV": -5.4, "lower_mark_eV": -6.3, "upper_mark_eV": -4.2}, "Al 3p": {"electrons_per_atom": 2.5, "centre_eV": -2.9, "lower_mark_eV": -6.8, "upper_mark_eV": -0.4}}, "states_at_the_fermi_level_per_eV_per_atom": 0.39, "mean_states_per_eV_per_atom_in_ranges_from_the_fermi_level": {"−1.5 to 0 eV": 0.45, "−0.3 to 0 eV": 0.43, "0 to 0.3 eV": 0.38, "0 to 1.5 eV": 0.31}, "shares_at_the_fermi_level_percent": {"Al 3p": 53, "Sr 4d": 24, "Au 5d": 7, "the rest": 15}, "states_at_the_fermi_level_per_eV_per_atom_of_its_element": {"Sr 4d": 0.48, "Au 5d": 0.088, "Al 3p": 0.42}}, "structure": {"cell": {"a": 10.969, "b": 12.367, "c": 6.259}, "sites": [["Sr", "8j", 0.2452, 0.3711, 0], ["Au", "4a", 0, 0, 0.25], ["Au", "8j", 0.1278, 0.6256, 0], ["Al", "4b", 0.5, 0, 0.25], ["Al", "8g", 0, 0.2482, 0.25], ["Al", "8j", 0.1368, 0.1159, 0]], "relaxed_in": "r²SCAN", "starting_structure": "a calculated one from the Alexandria database"}, "ground_state": {"method": "r²SCAN", "program": "our DFT code", "energy_above_hull_meV_per_atom": 4, "magnetic_order": "none"}, "notes_on_the_results": {"notes": ["Within 1.5 eV of the Fermi level the density of states, per eV and atom and averaged over about 0.1 eV, is highest (0.53) at −0.70 eV. It stays above half of that from −2.43 to +0.83 eV, which reaches beyond those 1.5 eV. Within 1.5 eV of the Fermi level it is lowest (0.22) at +0.95 eV."]}, "run_times": {"this_property": ["Our DFT code, r²SCAN single point with density of states, 2 runs (20 atoms, 7×7×7 k-mesh, 12×12×12 k-mesh for the density of states): 3.0 to 3.2 min each on 16 vCPUs (Intel Xeon).", "Of these, the runs added for the analysis of the shells (methods run: r²SCAN) used 51 vCPU-minutes.", "Of these, the runs added for the analysis of the Fermi level (methods run: r²SCAN) used 48 vCPU-minutes.", "A calculation may also rest on runs that weren't added for it."]}}